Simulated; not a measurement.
{"formula": "RbHg2FeF8", "space_group": "P-1", "property": "refractive index and optical absorption", "method": {"name": "r²SCAN+U by independent particles, moved to HSE06's gap, without excitons, local fields, phonons or spin–orbit coupling", "program": "dft", "known_error": "We have no test on magnets, and in our tests on 54 other crystals with direct gaps over 1.2 eV, it missed the refractive index measured below the gap by 3% on average."}, "notes": ["In a magnet one shift for all transitions is crude, and those within an ion's own shell, which colour many such crystals, are missing. If p, d or f levels of Hg form a band edge, spin–orbit coupling mixes them, which can brighten a weak or forbidden transition, though not one that parity forbids, and can shrink the spread between polarisations.", "The onsets share the error of HSE06's gap. In our tests on 44 magnetic insulators of 3d metals, HSE06 missed the measured gap, mostly an edge of absorption, by 0.7 eV on average, and was usually too wide.", "The remaining notes are on the crystal's structure and ground state.", "In our tests on five chlorides and bromides, the gap in r²SCAN with a U was up to 1.5 eV too narrow. We have tested no fluoride, whose gap may be several eV too narrow.", "r²SCAN+U can choose the wrong magnetic order, or give one to a crystal that really has none."], "caution": "The crystal's structure or ground state is in some doubt; see the notes after the results.", "structure": {"cell": {"a": 4.992, "b": 5.359, "c": 7.564, "alpha": 103.38, "beta": 83.29, "gamma": 93.92}, "sites": [["Rb", "1a", 0, 0, 0], ["Hg", "2i", 0.4442, 0.5465, 0.2536], ["Fe", "1b", 0, 0, 0.5], ["F", "2i", 0.1014, 0.2641, 0.7087], ["F", "2i", 0.2055, 0.1725, 0.3334], ["F", "2i", 0.3068, 0.783, 0.506], ["F", "2i", 0.5499, 0.2703, 1.0156]], "relaxed_in": "r²SCAN+U (U = 2.5 eV on Fe)", "starting_structure": "a calculated one from the Alexandria database"}, "values": {"refractive_index_at_long_wavelengths": 1.6, "electronic_permittivity": 2.56, "refractive_index_at_589_nm": 1.62, "refractive_index_at_589_nm_by_polarisation": {"at 31° from a": 1.57, "at 33° from b": 1.62, "at 39° from c": 1.67}, "birefringence_at_long_wavelengths": 0.096, "birefringence_at_589_nm": 0.103, "abbe_number": 38, "onset_of_direct_absorption_at_1_per_μm_eV": 4.48, "onset_above_band_gap_eV": 0.58, "onset_of_direct_absorption_at_10_per_μm_eV": 5.8, "direct_absorption_at_589_nm_per_μm": 0, "efficiency_of_an_ideal_solar_cell_0.5_μm_thick_by_direct_absorption_percent": 0.0}, "ground_state": {"method": "r²SCAN+U", "program": "dft", "energy_above_hull_meV_per_atom": 72, "magnetic_order": "antiferromagnetic"}, "notes_on_the_results": {"notes": ["Every transition is moved up by 1.32 eV, which makes the least direct gap 4.21 eV, as in HSE06. The band gap in HSE06 is 3.90 eV, and without phonons nothing is absorbed between the two.", "The transition across r²SCAN+U's least direct gap is forbidden or nearly so: its Kane energy 2|p|²/m is under 0.01 eV. The first transition at that point whose mean Kane energy is 1 eV or more lies 2.96 eV higher.", "Some polarisation reaches 1 per μm at 4.45 eV, and at 4.90 eV all of them do, a spread of 0.45 eV. The first polarisation lies at 42° from a and the last at 28° from c, 59° apart. In between, the strongest absorption falls back to 1.9 per μm, at 4.62 eV.", "Up to 11 eV, the mean ε₂, smoothed by 0.1 eV, has peaks of 2.0 at 6.5 eV and 1.9 at 7.8 eV.", "The remaining notes are on the crystal's structure and ground state.", "The crystal's relaxation moved far from the starting structure."]}, "run_times": {"this_property": ["HSE06 single point with band energies (24 atoms, 3×3×3 k-mesh, bands at 8 k-points, spin-polarised): 2.5 min on 16 vCPUs (Intel Xeon).", "r²SCAN+U single point with independent-particle optics (24 atoms, 120 k-points, 60-point k-mesh for the optics, 211 bands, k·p interpolation between the k-points, spin-polarised): 4.9 min on 16 vCPUs (Intel Xeon).", "r²SCAN+U single point with independent-particle optics (24 atoms, 120 k-points, 1 k-point for the optics, 50 empty bands, spin-polarised): 2.6 min on 16 vCPUs (Intel Xeon).", "Together these used 2.7 vCPU-hours."]}}